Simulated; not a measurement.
{"material": "amorphous SiO₂/largely crystalline HfO₂ with an oxide layer of 50% Nd and 50% Sc, at 3.6×10¹⁴ cations/cm²", "family": "thinner and thicker dipole layers between amorphous silica and largely crystalline hafnia", "design": {"dopant": "Sc", "codopant": "Nd", "share": 50, "cations": 4}, "added_cations_1e14_per_cm2": {"Nd": 1.81, "Sc": 1.81}, "method": "Learned potentials made this structure. NEP89 quenched the two films, and PET-MAD relaxed them, and then, with every mass set to 25 u, melted the middle of the stack at 5000 K, held it at 3200 K for 4.5 ps, cooled it to 1400 K in 9 ps and then to 100 K, and relaxed it. r²SCAN in our DFT code at 500 eV (PAW, Γ point, dipole correction) then relaxed it for up to 12 steps, towards 0.12 eV/Å. Atoms tagged 0 stayed where the potentials put them, and those tagged 2 moved as one body. The undoped stacks' and crystalline oxides' values were calculated beforehand in our DFT code, with the same PAW files. A threshold shift is the vacuum step of a blank, which is the same stack with a layer of HfO₂, less this stack's. The learned potential is poor for open 4f shells, so it melted La in place of Nd, and only the DFT relaxation tells the two apart. There Nd is trivalent, with its 4f electrons held in the core, so their levels are left out of the gap. The blank's layer has as many cations as this one. What HSE06 adds to the blank is taken from a blank with eight. No cell was tested for whether bonds still join the silica to the hafnia.", "check_against_measurements": "At this dose the method failed its check. With La, Al and Y, mean shifts from the blank were 0.165 V off, where predicting no shift gives 0.166, though the three came out in the measured order. From the stack with no layer, which wasn't the check's zero, they were 0.05 V off. The measured values were interpolated or scaled from other doses, and the other elements and quantities are unchecked at this one. No measured shift was compared for Nd. Measured with Sc alone, in other stacks: −0.05 V for a whole film of its oxide, with fixed charge taken out (Adachi et al., ECS Transactions 11(4), 157, 2007).", "limits": "There is no silicon channel, gate metal or fixed charge, and the layer was put at the interface by hand. The potentials have no explicit long-range electrostatics. PET-MAD's energies favour large dipoles more than r²SCAN's do, so it probably exaggerates differences between layers. The slab's free faces can set its gap. The melt's height is fixed by an assumed volume for each oxide, which the added thickness mostly repeats.", "note": "This is one small glass. Its step scatters from glass to glass by 0.6 to 1.2 V, depending on the layer, so only the mean of many is a prediction. A state's shares are as our DFT code divides it among the atoms, and another division would give other shares.", "caution": "Some of these results are doubtful; see the notes after them.", "zero_of_the_shifts": "The blank only adds HfO₂ to HfO₂, which should shift nothing, yet its vacuum step lies 0.21 ± 0.05 V from that of the stack with no layer, for an unknown cause. So the zero of these shifts is unsure by about that much, and those from the blank were mostly more negative than the measured ones.", "threshold_shift_of_all_cells_V": {"mean": -0.239, "standard_error": 0.07, "cells": 127, "mean_from_the_stack_with_no_layer": -0.028}, "r2SCAN": {"vacuum_step_hafnia_less_silica_eV": 0.137, "slab_gap_eV": 3.664, "highest_filled_state_shares": {"O": 0.95, "Si": 0.0, "Hf": 0.05, "Nd": 0.0, "Sc": 0.0}, "lowest_empty_state_shares": {"O": 0.49, "Si": 0.05, "Hf": 0.11, "Nd": 0.29, "Sc": 0.05}, "threshold_shift_V": -1.06, "largest_force_left_eV_per_angstrom": 0.069, "dopants": {"Nd": {"effective_coordination_number": 4.8, "oxygen_bond_angstrom": 2.403, "share_of_its_oxygens_on_Si": 0.64, "share_of_its_oxygens_on_Hf": 0.64}, "Sc": {"effective_coordination_number": 4.81, "oxygen_bond_angstrom": 2.06, "share_of_its_oxygens_on_Si": 0.4, "share_of_its_oxygens_on_Hf": 0.9}}, "Si_O_Si_bridges": 44, "oxygens_on_one_Si": 9, "O_O_bonds": 0}, "structure_from_the_learned_potentials": {"cell_angstrom": [10.5, 10.5, 28.0], "elements": "O O Si Si Si O O O Si O O Si O O Si O Si O Si Si O O O O O Si O Si O O O O Si O Si Si O O Si O O O O Si O O O O O O Si O O Si O O O O O O Si O Si O Si Si O O O Si Si O O O O O O O Hf O O Hf O Hf O Hf Hf O Hf O Hf Hf O O Hf O O O Hf O O O O O O Hf O O Hf O O Hf O O Hf O Hf O Hf O Hf Hf Hf O Hf O Hf O O O Hf O O O O O O O O O Hf O O Hf O O O Nd O O Sc O Nd Sc", "tags": "1110001110011001101110100001111000000010001001111010111100111110101110002211112111212211122112112221222112211121111121111221221112121211221111121111111111", "positions_angstrom": [[2.711, 9.579, 12.888], [9.53, 0.704, 10.806], [1.313, 6.658, 11.31], [5.177, 0.056, 6.978], [10.236, 8.836, 7.364], [8.065, 0.122, 8.677], [3.931, 3.497, 11.854], [4.266, 9.457, 10.681], [6.43, 0.586, 12.68], [1.141, 4.42, 7.757], [4.697, 5.555, 5.797], [2.736, 3.948, 10.884], [7.989, 0.588, 12.919], [2.021, 5.082, 5.392], [1.091, 3.98, 6.191], [3.165, 4.648, 9.493], [5.942, 8.229, 14.27], [6.965, 6.523, 6.94], [9.055, 9.984, 9.834], [6.477, 5.155, 9.515], [1.076, 6.118, 9.638], [5.476, 10.496, 8.541], [7.676, 6.387, 9.295], [4.266, 1.364, 6.578], [8.49, 2.088, 6.948], [3.159, 6.142, 5.923], [2.283, 10.496, 5.607], [5.028, 0.24, 10.05], [1.815, 5.033, 11.74], [1.878, 0.04, 10.575], [5.58, 5.858, 10.701], [9.384, 10.019, 6.568], [2.674, 8.983, 6.121], [4.204, 9.258, 6.698], [2.622, 1.268, 6.591], [8.585, 3.684, 6.604], [8.774, 4.814, 7.784], [2.877, 6.382, 7.51], [2.39, 1.315, 9.737], [6.706, 0.15, 6.371], [2.934, 7.616, 5.239], [1.292, 8.655, 6.952], [8.737, 1.826, 15.101], [8.154, 0.487, 7.099], [1.854, 2.555, 6.012], [8.476, 8.799, 10.846], [1.759, 2.688, 10.4], [5.836, 9.761, 13.477], [7.36, 3.967, 10.156], [9.471, 7.399, 7.171], [4.942, 3.402, 13.157], [7.084, 4.106, 6.013], [6.147, 4.498, 12.876], [9.486, 1.012, 12.459], [6.237, 0.543, 11.065], [5.518, 7.144, 13.095], [10.009, 3.853, 5.758], [5.543, 4.683, 8.161], [2.183, 7.946, 10.768], [10.115, 6.693, 11.311], [8.896, 7.611, 11.883], [4.14, 3.818, 14.464], [2.762, 9.353, 11.274], [2.164, 1.002, 8.15], [6.199, 5.978, 12.206], [2.068, 5.464, 8.573], [9.603, 2.654, 12.624], [3.985, 1.484, 9.991], [5.562, 1.866, 13.237], [8.352, 6.4, 7.803], [6.032, 5.204, 6.687], [10.206, 9.215, 8.944], [9.206, 3.32, 21.116], [1.7, 10.18, 20.498], [4.424, 1.508, 18.997], [5.235, 4.194, 17.867], [0.068, 0.098, 13.221], [1.206, 2.884, 14.553], [3.143, 8.581, 20.946], [8.494, 8.59, 18.998], [6.611, 1.96, 20.385], [1.846, 7.845, 16.917], [9.784, 8.664, 22.761], [5.772, 3.747, 20.024], [1.731, 1.586, 22.423], [2.912, 1.544, 20.76], [7.25, 8.421, 17.431], [4.812, 5.64, 20.021], [8.396, 1.154, 16.867], [3.96, 3.362, 20.912], [8.517, 1.401, 20.912], [0.294, 0.162, 18.86], [0.148, 0.609, 16.893], [6.641, 4.737, 21.657], [5.709, 10.442, 19.949], [8.588, 6.643, 17.255], [9.597, 7.014, 20.875], [7.043, 7.727, 22.688], [5.768, 6.601, 21.736], [3.549, 1.101, 15.902], [9.711, 10.156, 20.621], [1.335, 3.536, 20.623], [1.812, 8.632, 22.576], [9.053, 1.322, 18.904], [0.296, 7.638, 15.465], [0.457, 6.907, 22.336], [1.554, 6.796, 20.638], [5.995, 9.749, 18.162], [7.174, 5.013, 17.296], [2.676, 5.004, 18.917], [1.723, 5.011, 22.646], [4.618, 2.312, 17.203], [8.16, 4.679, 15.597], [0.628, 8.715, 18.312], [0.813, 8.822, 13.877], [3.159, 6.393, 16.325], [8.55, 5.224, 20.877], [7.236, 7.703, 15.058], [1.015, 4.015, 18.491], [0.007, 3.322, 16.803], [9.972, 7.043, 18.742], [2.854, 5.157, 20.937], [0.343, 3.369, 22.317], [6.016, 6.661, 17.418], [8.213, 8.524, 21.283], [9.726, 1.404, 22.604], [1.586, 1.869, 16.192], [9.977, 5.071, 19.334], [7.542, 4.36, 19.114], [7.21, 10.317, 21.28], [4.154, 6.214, 18.11], [9.747, 5.195, 22.657], [9.341, 8.108, 13.337], [5.227, 8.372, 20.499], [7.311, 6.81, 20.363], [0.835, 6.16, 17.533], [3.772, 6.747, 21.998], [4.138, 0.005, 21.184], [4.766, 8.527, 15.317], [3.192, 7.907, 18.651], [9.709, 3.472, 14.832], [6.59, 2.089, 16.964], [1.577, 1.726, 18.955], [0.518, 10.254, 22.21], [1.5, 7.136, 12.959], [10.18, 5.258, 14.004], [7.8, 6.372, 12.084], [9.376, 4.321, 11.004], [8.145, 9.82, 16.41], [2.668, 3.264, 17.07], [9.079, 6.647, 15.037], [2.081, 9.35, 15.441], [2.171, 5.163, 14.491], [3.772, 10.044, 14.636]]}, "structure_after_r2SCAN": {"cell_angstrom": [10.5, 10.5, 28.0], "elements": "O O Si Si Si O O O Si O O Si O O Si O Si O Si Si O O O O O Si O Si O O O O Si O Si Si O O Si O O O O Si O O O O O O Si O O Si O O O O O O Si O Si O Si Si O O O Si Si O O O O O O O Hf O O Hf O Hf O Hf Hf O Hf O Hf Hf O O Hf O O O Hf O O O O O O Hf O O Hf O O Hf O O Hf O Hf O Hf O Hf Hf Hf O Hf O Hf O O O Hf O O O O O O O O O Hf O O Hf O O O Nd O O Sc O Nd Sc", "tags": "1110001110011001101110100001111000000010001001111010111100111110101110002211112111212211122112112221222112211121111121111221221112121211221111121111111111", "positions_angstrom": [[2.53, 9.562, 12.83], [9.539, 0.619, 10.792], [1.14, 6.692, 11.226], [5.177, 0.056, 6.978], [10.236, 8.836, 7.364], [8.065, 0.122, 8.677], [3.611, 3.601, 12.049], [4.216, 9.499, 10.67], [6.321, 0.726, 12.606], [1.141, 4.42, 7.757], [4.697, 5.555, 5.797], [2.522, 3.955, 10.911], [7.873, 0.496, 12.818], [2.021, 5.082, 5.392], [1.091, 3.98, 6.191], [3.092, 4.642, 9.562], [5.614, 8.442, 14.013], [6.965, 6.523, 6.94], [9.024, 9.97, 9.793], [6.42, 5.18, 9.517], [1.037, 6.181, 9.556], [5.476, 10.496, 8.541], [7.653, 6.376, 9.284], [4.266, 1.364, 6.578], [8.49, 2.088, 6.948], [3.159, 6.142, 5.923], [2.283, 10.496, 5.607], [4.971, 0.284, 10.027], [1.498, 5.01, 11.668], [1.82, 0.014, 10.522], [5.417, 5.97, 10.554], [9.384, 10.019, 6.568], [2.674, 8.983, 6.121], [4.204, 9.258, 6.698], [2.622, 1.268, 6.591], [8.585, 3.684, 6.604], [8.774, 4.814, 7.784], [2.877, 6.382, 7.51], [2.33, 1.313, 9.736], [6.706, 0.15, 6.371], [2.934, 7.616, 5.239], [1.292, 8.655, 6.952], [8.044, 2.122, 14.754], [8.154, 0.487, 7.099], [1.854, 2.555, 6.012], [8.227, 8.822, 10.636], [1.655, 2.655, 10.392], [5.538, 9.977, 13.336], [7.214, 4.025, 10.273], [9.471, 7.399, 7.171], [4.806, 3.519, 13.188], [7.084, 4.106, 6.013], [5.811, 4.77, 12.88], [9.348, 1.016, 12.388], [6.171, 0.682, 10.995], [5.176, 7.384, 12.824], [10.009, 3.853, 5.758], [5.543, 4.683, 8.161], [2.156, 7.912, 10.76], [9.939, 6.834, 11.101], [8.681, 7.688, 11.687], [4.073, 3.77, 14.606], [2.703, 9.338, 11.23], [2.164, 1.002, 8.15], [5.934, 6.172, 12.072], [2.068, 5.464, 8.573], [9.367, 2.647, 12.483], [3.918, 1.522, 9.99], [5.547, 2.075, 13.123], [8.352, 6.4, 7.803], [6.032, 5.204, 6.687], [10.206, 9.215, 8.944], [8.512, 3.514, 20.758], [1.006, 10.375, 20.139], [3.869, 1.833, 18.591], [4.556, 4.476, 17.57], [-0.047, 0.231, 13.246], [0.757, 2.997, 14.406], [2.449, 8.775, 20.587], [7.875, 8.846, 18.56], [5.943, 2.159, 20.074], [1.261, 7.913, 16.708], [9.091, 8.858, 22.402], [5.072, 3.902, 19.662], [1.037, 1.78, 22.064], [2.218, 1.738, 20.401], [6.591, 8.617, 17.021], [4.143, 5.82, 19.715], [7.775, 1.433, 16.527], [3.266, 3.557, 20.553], [7.824, 1.595, 20.553], [-0.415, 0.28, 18.507], [-0.582, 0.718, 16.528], [5.948, 4.931, 21.298], [5.02, 10.67, 19.591], [7.958, 6.82, 16.92], [8.903, 7.208, 20.516], [6.35, 7.921, 22.329], [5.074, 6.795, 21.377], [2.97, 1.254, 15.7], [9.017, 10.35, 20.262], [0.642, 3.73, 20.264], [1.118, 8.826, 22.217], [8.39, 1.519, 18.558], [-0.221, 7.772, 15.246], [-0.237, 7.101, 21.977], [0.86, 6.99, 20.279], [5.3, 9.858, 17.86], [6.56, 5.091, 16.935], [2.05, 5.221, 18.564], [1.03, 5.205, 22.287], [4.063, 2.664, 16.75], [7.765, 4.864, 15.33], [-0.015, 8.853, 17.998], [0.534, 8.845, 13.716], [2.6, 6.507, 16.06], [7.857, 5.418, 20.518], [6.918, 7.873, 14.733], [0.333, 4.339, 18.142], [-0.595, 3.412, 16.547], [9.258, 7.247, 18.404], [2.16, 5.351, 20.578], [-0.351, 3.563, 21.958], [5.442, 6.807, 17.032], [7.52, 8.718, 20.924], [9.033, 1.598, 22.246], [1.016, 1.954, 16.096], [9.276, 5.269, 18.993], [6.855, 4.571, 18.785], [6.516, 10.511, 20.922], [3.638, 6.43, 17.846], [9.053, 5.389, 22.298], [9.112, 8.272, 13.095], [4.534, 8.566, 20.14], [6.628, 7.037, 19.971], [0.157, 6.247, 17.218], [3.079, 6.941, 21.639], [3.445, 0.199, 20.825], [4.52, 8.659, 15.169], [2.546, 8.079, 18.38], [9.242, 3.594, 14.558], [6.11, 2.677, 16.662], [0.977, 1.812, 18.42], [-0.175, 10.448, 21.852], [1.238, 7.107, 12.884], [9.553, 5.274, 13.472], [7.545, 6.529, 12.002], [9.203, 4.512, 11.208], [7.198, 10.201, 16.008], [2.113, 3.572, 16.616], [8.613, 6.732, 14.763], [1.707, 9.386, 15.339], [1.978, 4.972, 14.441], [3.384, 10.133, 14.599]]}, "notes_on_the_results": {"known_limit": "Where our DFT code holds a lanthanide's 4f shell in the core, it uses pslibrary's PAW files with an added f projector. That projector was set by agreement with VASP, so a repeat in VASP isn't wholly independent. "}, "run_times": ["melt and quench of 2 cells with the learned potential PET-MAD, 64 runs (154 atoms): 2,997 to 4,966 s each on 4 vCPUs (AMD EPYC, Intel Xeon).", "r²SCAN relaxation in our DFT code, 128 runs (154 atoms): 98 to 805 s each on 16 vCPUs (AMD EPYC, Intel Xeon).", "HSE06 single point in our DFT code, 4 runs (154 atoms): 372 to 585 s each on 16 vCPUs (AMD EPYC)."]}